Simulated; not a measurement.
{"formula": "Ca3Al2As4", "space_group": "C2/c", "property": "Bader charges", "method": {"name": "r²SCAN, with Bader's analysis of the density", "program": "our DFT code", "known_error": "In our tests on over 100 crystals, our DFT code's and VASP's mean charges of an element differed by 0.01 e in the median, and by about 0.3 e at most, in perchlorates, where our DFT code's match a calculation with all the electrons."}, "notes": ["A Bader charge is not an oxidation state: in a salt it's usually smaller, and in an alloy it also counts how the atoms share the space.", "Our own script averages the atoms' charges, and gives any maximum of the density on a bond between two like atoms of a non-metal or metalloid to those atoms.", "The remaining notes are on the crystal's structure and ground state.", "The gap in r²SCAN is typically 20 to 30% too narrow, by our tests."], "structure": {"cell": {"a": 12.982, "b": 10.108, "c": 6.636, "beta": 90.79}, "sites": [["Ca", "4e", 0, 0.0988, 0.25], ["Ca", "8f", 0.1214, 0.372, 0.9758], ["Al", "8f", 0.2038, 0.1241, 0.5891], ["As", "8f", 0.1115, 0.3294, 0.4763], ["As", "8f", 0.1544, 0.088, 0.9381]], "relaxed_in": "r²SCAN", "starting_structure": "a calculated one from the Materials Project"}, "values": {"mean_charges_e": {"Ca": 1.45, "Al": 2.04, "As": -2.11}, "mean_basin_volumes_Å3": {"Ca": 14.7, "Al": 7.3, "As": 39.8}}, "ground_state": {"method": "r²SCAN", "program": "our DFT code", "energy_above_hull_meV_per_atom": 0, "magnetic_order": "none"}, "run_times": {"this_property": ["Our DFT code, r²SCAN single point with Bader charges (18 atoms, 90 k-points): 13 s on 16 vCPUs (AMD EPYC)."]}}